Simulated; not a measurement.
{"formula": "Sb2SeS2", "space_group": "R-3m", "property": "one free layer's structure and bands, and the energy to peel it off the crystal", "method": {"name": "r²SCAN+rVV10, with HSE06 for the gap that is marked so", "program": "dft", "known_error": "In our tests its exfoliation energies lay within the wide scatter of measurements for three crystals and 35% under the one measurement for a fourth, the gaps of 11 monolayers were on average a fifth narrower than tunnelling spectra give on a substrate (which itself narrows them), and the ionisation energies of three dichalcogenides were within 0.15 eV of the usual values on a substrate, so that with the narrow gaps their affinities came out 0.4 to 0.6 eV too large, while wide-gap BN's ionisation energy was 1.5 eV too small. Those tests were all without HSE06."}, "notes": ["Here k is in the reciprocal vectors of the layer's cell.", "The layer's other figures leave out spin–orbit coupling.", "The shortest contact between the crystal's layers is S–S.", "The layer was relaxed with about 14 Å of vacuum between its images, keeping its symmetry, and wasn't tested for distortions or unstable vibrations. Its cell is converged to about 0.3% by its stress, with any steps made between relaxations in fixed cells.", "The space group and the ground state are the bulk crystal's, as are the sizes of the errors in the later notes, though their warnings about the method hold for the layer too.", "The remaining notes are on the crystal's structure and ground state.", "Without spin–orbit coupling, a narrow gap in r²SCAN+rVV10 of a compound of Sb, Te, Hg or Tl can be too wide as well as too narrow.", "With spin–orbit coupling a gap in r²SCAN+rVV10 is usually too narrow, so it needn't be nearer the real one than the gap without."], "caution": "Some of these results are doubtful; see the notes after them.", "structure": {"free_layer": {"layer_group_in_its_standard_setting": "p-3m1", "cell": {"a": 3.927, "b": 3.927, "gamma": 120.0}, "columns": ["element", "x", "y", "height_Å"], "atoms": [["Sb", 0.6667, 0.3333, -1.931], ["Sb", 0.3333, 0.6667, 1.931], ["Se", 0.0, 0.0, 0.0], ["S", 0.3333, 0.6667, -3.337], ["S", 0.6667, 0.3333, 3.337]], "relaxed_in": "r²SCAN+rVV10"}, "bulk_crystal": {"cell": {"a": 3.938, "c": 28.29}, "sites": [["Sb", "6c", 0, 0, 0.4013], ["Se", "3a", 0, 0, 0], ["S", "6c", 0, 0, 0.2158]], "relaxed_in": "r²SCAN+rVV10", "starting_structure": "a calculated one from the Open Quantum Materials Database"}}, "values": {"exfoliation_energy_meV_per_Å2": 17.9, "exfoliation_energy_meV_per_atom": 48, "layer_band_gap_eV": 0.96, "layer_gap_is_direct": false, "layer_least_direct_gap_eV": 1.28, "layer_valence_top_at": "a point near k = (0.22, 0.07)", "layer_conduction_bottom_at": "Γ", "layer_band_gap_hse06_eV": 1.23, "layer_band_gap_with_spin_orbit_eV": 0.85, "layer_ionisation_energy_eV": 6.0, "layer_electron_affinity_eV": 5.05, "layer_magnetic_order": "none", "layer_thickness_between_outermost_nuclei_Å": 6.67, "layer_strain_when_freed_percent": -0.3, "layer_spacing_in_the_crystal_Å": 9.43, "shortest_contact_between_layers_Å": 3.59}, "ground_state": {"method": "r²SCAN+rVV10", "program": "dft", "energy_above_hull_meV_per_atom": 76, "magnetic_order": "none"}, "notes_on_the_results": {"notes": ["Where the edges lie is less sure than the gap, since other valleys may come close.", "In HSE06, by the DFT code, at the same positions and without spin–orbit coupling, the layer's gap is 1.23 eV, indirect by 0.28 eV. The crystal's gap in HSE06 is 0.88 eV.", "In the DFT code's r²SCAN+rVV10, the layer's gap is 0.85 eV with spin–orbit coupling and 0.96 eV without."]}, "run_times": {"this_property": ["r²SCAN+rVV10 single point, 8 runs (5 atoms): from 5 s (256 k-points) to 14 s (98 k-points, cell with vacuum) on 4 vCPUs (AMD EPYC), summing to 63 s.", "r²SCAN+rVV10 relaxation in a fixed cell, 3 runs (5 atoms, 64 k-points, cell with vacuum): from 15 s (3 steps) to 25 s (5 steps) on 4 vCPUs (AMD EPYC), summing to 59 s.", "r²SCAN+rVV10 single point with band energies, 4 runs (5 atoms, 64 k-points, cell with vacuum): from 11 s to 23 s (both of those: bands at 61 k-points) on 4 vCPUs, summing to 65 s.", "HSE06 single point with band energies, 2 runs (5 atoms): 34 s (121 k-points, bands at 5 k-points) and 61 s (98 k-points, bands at 6 k-points, cell with vacuum) on 16 vCPUs (AMD EPYC).", "r²SCAN+rVV10+SOC single point with band energies, 2 runs (5 atoms, 98 k-points, cell with vacuum): 26 s (bands at 10 k-points) and 56 s (with a search for the band edges) on 16 vCPUs (AMD EPYC).", "Together these used 60 vCPU-minutes."]}}